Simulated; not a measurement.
{"formula": "Pd4AuZn5", "space_group": "P4/mmm", "property": "plasma frequency and Fermi velocity", "method": {"name": "r²SCAN", "program": "The DFT code and BoltzTraP2 26.3.1", "known_error": "In our tests on 28 metals, its plasma frequencies missed the measured ones by 13% in the median and were mostly too high, most of all in the magnets Fe and FeSn, at 1.7 and 2.6 times the measured."}, "notes": ["BoltzTraP2 interpolated the bands from 366 irreducible k-points. The sums over the Fermi surface are at 300 K, without spin–orbit coupling. The plasma frequency is Drude's, unscreened. All electrons are taken to have one mean free path λ, which isn't calculated. Correlations that make electrons heavier are left out."], "structure": {"cell": {"a": 2.906, "c": 16.912}, "sites": [["Pd", "2g", 0, 0, 0.2067], ["Pd", "2g", 0, 0, 0.4022], ["Au", "1a", 0, 0, 0], ["Zn", "1d", 0.5, 0.5, 0.5], ["Zn", "2h", 0.5, 0.5, 0.1093], ["Zn", "2h", 0.5, 0.5, 0.3043]], "relaxed_in": "r²SCAN", "starting_structure": "a calculated one from the Alexandria database"}, "values": {"plasma_frequency_eV": 6.81, "rms_fermi_velocity_1e5_m_per_s": 10.4, "resistivity_times_mean_free_path_1e-16_ohm_m2": 11.7, "lowest_plasma_frequency_eV": 6.18, "highest_plasma_frequency_eV": 7.92, "resistivity_times_mean_free_path_along_best_axis_1e-16_ohm_m2": 9.66, "resistivity_times_mean_free_path_along_worst_axis_1e-16_ohm_m2": 13.0}, "ground_state": {"method": "r²SCAN", "program": "dft", "energy_above_hull_meV_per_atom": 8, "magnetic_order": "none"}, "notes_on_the_results": {"notes": ["The plasma frequency is 6.18 eV in the ab plane and 7.92 along c, with a root mean square of 6.81. On their own k-mesh, these sums have 0.24 states per eV and atom at the Fermi level.", "The resistivity times λ is 13.0 × 10⁻¹⁶ Ω m² in the ab plane and 9.66 along c, with a harmonic mean of 11.7."]}, "run_times": {"this_property": ["r²SCAN single point with band energies (10 atoms, 392 k-points, bands at 63 k-points): 21 s on 4 vCPUs (AMD EPYC).", "r²SCAN single point with band energies, 4 runs (10 atoms, 392 k-points): from 12 s (bands at 162 k-points) to 18 s (bands at 320 k-points) on 16 vCPUs, summing to 63 s.", "BoltzTraP2, band interpolation and Boltzmann transport, 3 runs (10 atoms, 10 bands): from 14 s (162 irreducible k-points) to 17 s (366 irreducible k-points) on 4 vCPUs (AMD EPYC), summing to 47 s.", "Together these used 21 vCPU-minutes."]}}